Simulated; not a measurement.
{"formula": "LiAg3F4", "space_group": "Pmn2_1", "property": "refractive index and optical absorption", "method": {"name": "r²SCAN by independent particles, moved to HSE06's gap, without excitons, local fields, phonons or spin–orbit coupling", "program": "dft", "known_error": "In our tests on 54 crystals with direct gaps over 1.2 eV, it missed the refractive index measured below the gap by 3% on average, while Abbe numbers were about a quarter too high, and absorption near the edge was often only half the measured."}, "notes": ["The onsets share the error of HSE06's gap. In our tests on 80 compounds of Cu or Ag, HSE06 missed the measured gap by 0.35 eV on average, and was usually too narrow.", "The remaining notes are on the crystal's structure and ground state.", "r²SCAN puts Cu's and Ag's filled d levels too high, so such a compound's gap is typically 1 to 2 eV too narrow, and can close."], "caution": "Some of these results are doubtful; see the notes after them.", "structure": {"cell": {"a": 6.944, "b": 6.857, "c": 5.02}, "sites": [["Li", "2a", 0, 0.2087, 0], ["Ag", "2a", 0, 0.8489, 0.4219], ["Ag", "4b", 0.1999, 0.6818, 0.9538], ["F", "2a", 0, 0.1784, 0.3694], ["F", "2a", 0, 0.9548, 0.8873], ["F", "4b", 0.2238, 0.3499, 0.9411]], "relaxed_in": "r²SCAN", "starting_structure": "a calculated one from the Alexandria database"}, "values": {"refractive_index_at_long_wavelengths": 1.75, "electronic_permittivity": 3.05, "refractive_index_at_589_nm": 1.81, "refractive_index_at_589_nm_by_polarisation": {"along a": 1.85, "along b": 1.76, "along c": 1.83}, "birefringence_at_long_wavelengths": 0.066, "birefringence_at_589_nm": 0.087, "abbe_number": null, "onset_of_direct_absorption_at_1_per_μm_eV": 2.66, "onset_above_band_gap_eV": 0.35, "onset_of_direct_absorption_at_10_per_μm_eV": 3.89, "direct_absorption_at_589_nm_per_μm": 0, "efficiency_of_an_ideal_solar_cell_0.5_μm_thick_by_direct_absorption_percent": 9.4}, "ground_state": {"method": "r²SCAN", "program": "dft", "energy_above_hull_meV_per_atom": 73, "magnetic_order": "none"}, "notes_on_the_results": {"notes": ["Every transition is moved up by 1.32 eV, which makes the least direct gap 2.35 eV, as in HSE06. The band gap in HSE06 is 2.31 eV, and without phonons nothing is absorbed between the two.", "The transition across r²SCAN's least direct gap, at Γ, is weak: its Kane energy 2|p|²/m is 0.02 eV, as a mean over polarisations (0.06 along a, 0.00 along b and 0.00 along c). No transition at that point up to 3.0 eV higher has a mean Kane energy of 1 eV.", "Direct absorption that is under 1 per μm, but can still matter in a thick piece, begins at the least direct gap of 2.35 eV.", "Some polarisation reaches 1 per μm at 2.54 eV, and at 2.94 eV all of them do, a spread of 0.40 eV. By axis, it is first reached at 2.62 eV along a, 2.54 eV along b and 2.94 eV along c.", "Up to 9 eV, the mean ε₂, smoothed by 0.1 eV, has peaks of 1.3 at 4.8 eV and 1.8 at 8.0 eV.", "The mean index rises by 0.0846 from 656 to 486 nm, for an Abbe number of 9.6, which doesn't count, since the crystal absorbs at or near those wavelengths.", "Sunlight (AM1.5G) offers 8.8 mA/cm² above the band gap of 2.31 eV, of which a film 500 nm thick on a mirror, with no reflection at its front, absorbs 5.1. With only the radiative loss of a perfect absorber with that gap, a film's efficiency would be 9.4%. That is as uncertain as the absorption near the edge.", "The shift exceeds the gap that it corrects, so the strength of the absorption near the edge is uncertain.", "Spin–orbit coupling, which is left out, narrows the band gap by 0.07 eV, and may move the onsets by as much."]}, "run_times": {"this_property": ["HSE06 single point with band energies (16 atoms, 64 k-points, bands at 2 k-points): 69 s on 16 vCPUs (Intel Xeon).", "r²SCAN single point with independent-particle optics (16 atoms, 72 k-points, 36-point k-mesh for the optics, 139 bands, k·p interpolation between the k-points): 88 s on 4 vCPUs (Intel Xeon).", "r²SCAN single point with independent-particle optics (16 atoms, 72 k-points, 1 k-point for the optics, 22 empty bands): 29 s on 4 vCPUs (Intel Xeon).", "Together these used 26 vCPU-minutes."]}}